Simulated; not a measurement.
{"conductor": "Ir (fcc)", "boundary": "Σ5 (001) twist boundary", "disorientation_deg": 36.9, "guest": "Mg", "series": ["The resistance that guests add to the Σ5 (001) twist boundary of Ir (fcc)", "The resistance that Mg adds to conductors' grain boundaries"], "method": "Landauer transmission at zero bias between two semi-infinite perfect crystals, from plane-wave PAW DFT in our DFT code, in r²SCAN, PBEsol, LAK (the meta-GGA of Lebeda, Aschebrock and Kümmel) and PBEsol+SOC (with spin–orbit coupling), all on one structure. The junction's potential comes from a slab of 140 atoms, with about 15 Å or more of each crystal, k-points that span 38 Å or more, a Gaussian smearing of 0.1 eV and no search for lower electronic states. Each crystal's potential comes from a bulk run of its own. The plane waves fade out smoothly around 570 eV in r²SCAN, 330 eV in PBEsol, 570 eV in LAK and 330 eV in PBEsol+SOC. The conductance per area, G, is averaged over the electrons' energies at 300 K, with the atoms at rest, and is summed over 722 inequivalent k-points in r²SCAN, which the program refined. With G₁ and G₂ the perfect crystals' ballistic conductances, the specific resistance is 1/G − (1/G₁ + 1/G₂)/2, a formula that takes the arriving electrons' directions to be randomised. 1 fΩ m² is 10⁻¹⁵ Ω m². Those sizes and methods are of the cell with 2.71 guests per nm². The clean boundary has the same cutoffs, in its own repeat.", "structure_found_by": "The clean boundary is flat, ordered and at 0 K. 1,067 trials on interatomic potentials, ranked by the learned potential PET-MAD, proposed its forms. r²SCAN relaxed the best in a periodic bicrystal, whose boundaries are about 14 Å apart, and this is the lowest that ended soundly, or the simplest that ties with it. It was then set between two perfect crystals at r²SCAN's lattice, which were held at the offset of that bicrystal's grains, and r²SCAN relaxed the 23 Å between them again, in a slab with about 7 Å or more of each. At 1.35 guests per nm², a learned potential proposed the guest's sites, r²SCAN relaxed 7 of them, and the lowest sound one was taken. Each denser cell starts from that site in a smaller repeat, with no new search, so it needn't be the lowest form at its coverage, and whether it would form wasn't calculated. Every cell was relaxed as a bicrystal with guests at one of its two boundaries, whose grains could part and slide, and then between perfect crystals as the clean one was. The guests are an ordered array, and not a random one. The dilute guest had no moment over 0.1 μB, so no cell has spin.", "tests": "On 15 ordered grain boundaries in 11 conductors, 25 Å of each crystal in the slab changed the resistance by at most 0.5%. Relaxing a region about 10 Å thicker around each of those boundaries changed its resistance by at most 2%. As a second code, SIESTA with TBtrans repeated 200 of our smaller ordered boundaries in PBEsol, on the same structures and by the same formula. Of those, 95 had a guest, and 183 were drawn at random. It gave no result on 2 more. Our DFT code's whole resistance differed from SIESTA's by a median 1.3%, and by at most 20%. In seven null tests, in which the guest was the host's own atom in a shaken supercell, the resistance came within 1.5% of the clean boundary's, and our margin for a real change is twice that. Without the refined run, what the guests add in the main method moved by a median 0.2% of the clean boundary's resistance, and by at most 3%, in 51 cells of 19 cases. A null test at copper's coherent twin was then 3.6% off, so without that run the margin is 7% at a boundary that reflects under a tenth.", "lab_check": "We found no usable measurement of what a known amount of an impurity adds to a boundary's resistance. On elemental metals' clean boundaries this method missed its lab check, as in earlier studies, since real polycrystals resisted up to several times as much.", "the_dilute_site": {"about": "In r²SCAN, PBEsol and RPBE, on r²SCAN's structures, scaled to each method's lattice, at a fixed length and at 0 K. A negative energy favours the boundary over the guest's lowest site in the bulk. In 20 tests, twice the area moved such an energy by about 0.04 eV on average (3 to 6% of the mean size), and by 0.2 eV at most. The lab check above isn't of these energies.", "sort": "in place of Ir", "distance_from_the_boundary's_plane_A": 0.88, "segregation_energy_eV": {"r²SCAN": -0.5, "PBEsol": -0.55, "RPBE": -0.53}}, "by_coverage": [{"guests_per_nm2": 1.35, "guests'_spacing_along_their_rows_and_between_those_A": [8.6, 8.6], "doubts": ["Some of these results are doubtful; see the notes after them."], "results": {"r²SCAN": {"specific_resistance_fOhm_m2": 0.701, "conductance_per_fOhm_m2": 0.8372, "perfect_crystal's_ballistic_conductance_per_fOhm_m2": 2.03, "percent_of_channels_reflected": 58.7, "percent_that_must_reflect_for_want_of_a_channel_at_the_same_wavevector_of_this_cell": 3.0, "program's_estimate_of_the_k_sum's_error_in_the_conductance_percent": 0.8}, "PBEsol": {"specific_resistance_fOhm_m2": 0.69, "conductance_per_fOhm_m2": 0.8475, "perfect_crystal's_ballistic_conductance_per_fOhm_m2": 2.04, "percent_of_channels_reflected": 58.5, "percent_that_must_reflect_for_want_of_a_channel_at_the_same_wavevector_of_this_cell": 3.0, "program's_estimate_of_the_k_sum's_error_in_the_conductance_percent": 0.6}, "LAK": {"specific_resistance_fOhm_m2": 0.733, "conductance_per_fOhm_m2": 0.8096, "perfect_crystal's_ballistic_conductance_per_fOhm_m2": 1.99, "percent_of_channels_reflected": 59.4, "percent_that_must_reflect_for_want_of_a_channel_at_the_same_wavevector_of_this_cell": 3.0, "program's_estimate_of_the_k_sum's_error_in_the_conductance_percent": 0.7}, "PBEsol+SOC": {"specific_resistance_fOhm_m2": 0.696, "conductance_per_fOhm_m2": 0.8224, "perfect_crystal's_ballistic_conductance_per_fOhm_m2": 1.92, "percent_of_channels_reflected": 57.2, "percent_that_must_reflect_for_want_of_a_channel_at_the_same_wavevector_of_this_cell": 4.0, "program's_estimate_of_the_k_sum's_error_in_the_conductance_percent": 0.5}}, "clean_boundary's_specific_resistance_fOhm_m2": {"r²SCAN": 0.604, "PBEsol": 0.601, "LAK": 0.623, "PBEsol+SOC": 0.612}, "added_resistance_fOhm_m2": {"r²SCAN": 0.097, "PBEsol": 0.089, "LAK": 0.11, "PBEsol+SOC": 0.084}, "added_as_percent_of_the_clean": {"r²SCAN": 16, "PBEsol": 15, "LAK": 18, "PBEsol+SOC": 14}, "agreement": "All 4 methods with a value have it raise the resistance, by 14% to 18%.", "in_r²SCAN": {"guest's_neighbours_within_1.25_times_its_shortest_bonds_A": {"Ir": [2.78, 2.78, 2.78, 2.78, 2.82, 2.82, 2.82, 2.82, 2.85, 2.85, 2.85, 2.85]}, "widening_over_the_clean_boundary_A": 0.01, "grains'_slide_from_the_start_A": 0.01, "largest_change_in_a_distance_under_3.5_A_from_the_start_A": 0.01, "guest's_Bader_charge_e": 1.65}, "notes_on_the_results": {"doubts": ["In r²SCAN and PBEsol and LAK and PBEsol+SOC this cell or the clean one lacks the second, refined self-consistent run, so their difference is less sure."]}}, {"guests_per_nm2": 2.71, "guests'_spacing_along_their_rows_and_between_those_A": [6.1, 6.1], "doubts": ["Some of these results are doubtful; see the notes after them."], "results": {"r²SCAN": {"specific_resistance_fOhm_m2": 0.827, "conductance_per_fOhm_m2": 0.757, "perfect_crystal's_ballistic_conductance_per_fOhm_m2": 2.03, "percent_of_channels_reflected": 62.6, "percent_that_must_reflect_for_want_of_a_channel_at_the_same_wavevector_of_this_cell": 6.5, "program's_estimate_of_the_k_sum's_error_in_the_conductance_percent": 0.8}, "PBEsol": {"specific_resistance_fOhm_m2": 0.807, "conductance_per_fOhm_m2": 0.7711, "perfect_crystal's_ballistic_conductance_per_fOhm_m2": 2.04, "percent_of_channels_reflected": 62.2, "percent_that_must_reflect_for_want_of_a_channel_at_the_same_wavevector_of_this_cell": 6.0, "program's_estimate_of_the_k_sum's_error_in_the_conductance_percent": 0.6}, "LAK": {"specific_resistance_fOhm_m2": 0.875, "conductance_per_fOhm_m2": 0.7264, "perfect_crystal's_ballistic_conductance_per_fOhm_m2": 1.99, "percent_of_channels_reflected": 63.5, "percent_that_must_reflect_for_want_of_a_channel_at_the_same_wavevector_of_this_cell": 7.0, "program's_estimate_of_the_k_sum's_error_in_the_conductance_percent": 0.7}, "PBEsol+SOC": {"specific_resistance_fOhm_m2": 0.811, "conductance_per_fOhm_m2": 0.7511, "perfect_crystal's_ballistic_conductance_per_fOhm_m2": 1.92, "percent_of_channels_reflected": 60.9, "percent_that_must_reflect_for_want_of_a_channel_at_the_same_wavevector_of_this_cell": 6.0, "program's_estimate_of_the_k_sum's_error_in_the_conductance_percent": 0.6}}, "clean_boundary's_specific_resistance_fOhm_m2": {"r²SCAN": 0.604, "PBEsol": 0.601, "LAK": 0.623, "PBEsol+SOC": 0.612}, "added_resistance_fOhm_m2": {"r²SCAN": 0.224, "PBEsol": 0.206, "LAK": 0.251, "PBEsol+SOC": 0.2}, "added_as_percent_of_the_clean": {"r²SCAN": 37, "PBEsol": 34, "LAK": 40, "PBEsol+SOC": 33}, "agreement": "All 4 methods with a value have it raise the resistance, by 33% to 40%.", "in_r²SCAN": {"guest's_neighbours_within_1.25_times_its_shortest_bonds_A": {"Ir": [2.78, 2.78, 2.78, 2.79, 2.82, 2.82, 2.82, 2.83, 2.86, 2.86, 2.86, 2.86]}, "widening_over_the_clean_boundary_A": 0.02, "grains'_slide_from_the_start_A": 0.0, "largest_change_in_a_distance_under_3.5_A_from_the_start_A": 0.06, "guest's_Bader_charge_e": 1.65}, "notes_on_the_results": {"doubts": ["In r²SCAN and PBEsol and LAK and PBEsol+SOC this cell or the clean one lacks the second, refined self-consistent run, so their difference is less sure."]}}], "the_boundary": {"about": "In r²SCAN, for the clean boundary in the periodic bicrystal. A bond joins atoms within 3.28 Å. An atom is disturbed if its neighbours lie, as a root mean square, over a tenth of the shortest bond from their places in either grain.", "lattice_constants_A": [3.845, 3.845, 3.845], "energy_J_m2": 1.34, "excess_volume_A3_per_A2": 0.26, "repeat's_area_A2": 37.0, "the_boundary's_plane_is": "no mirror or glide plane", "disturbed_atoms_per_nm2": 27.1, "net_bonds_missing_per_nm2": 21.6, "shortest_distances_A": {"bicrystal": {"Ir–Ir": 2.5}, "bulk": {"Ir–Ir": 2.72}}}, "structure_at_2.71_guests_per_nm2": {"guest's_place_among_the_atoms_between_counted_from_0": 29, "repeat_in_the_plane_A": [[6.0794, 0.0, 0.0], [0.0, 6.0794, 0.0]], "lower_crystal": {"fills_the_heights_below_A": 2.059, "vectors_A": [[-1.2159, 2.4318, 0.0], [-2.4318, -1.2159, 0.0], [1.8238, -0.6079, 1.9225]], "atoms_A": [["Ir", 5.478, 4.256, 6.865]]}, "atoms_between_A": [["Ir", 1.83, 5.473, 3.02], ["Ir", 5.48, 4.256, 3.02], ["Ir", 3.047, 3.039, 3.012], ["Ir", 0.613, 1.823, 3.02], ["Ir", 4.263, 0.606, 3.02], ["Ir", 3.655, 4.864, 4.937], ["Ir", 1.222, 3.647, 4.937], ["Ir", 4.871, 2.431, 4.937], ["Ir", 2.438, 1.214, 4.937], ["Ir", 0.007, 0.0, 4.94], ["Ir", 3.046, 3.039, 6.855], ["Ir", 1.829, 5.461, 6.868], ["Ir", 4.264, 0.618, 6.868], ["Ir", 5.468, 4.256, 6.868], ["Ir", 0.625, 1.822, 6.868], ["Ir", 0.007, -0.001, 8.786], ["Ir", 1.216, 3.658, 8.78], ["Ir", 4.877, 2.42, 8.78], ["Ir", 2.428, 1.208, 8.78], ["Ir", 3.665, 4.87, 8.78], ["Ir", 3.047, 3.039, 10.695], ["Ir", 1.822, 5.457, 10.721], ["Ir", 0.628, 1.814, 10.721], ["Ir", 4.271, 0.62, 10.721], ["Ir", 5.465, 4.263, 10.721], ["Ir", 4.873, 2.491, 12.575], ["Ir", 2.499, 1.212, 12.575], ["Ir", 1.22, 3.586, 12.575], ["Ir", 3.594, 4.865, 12.575], ["Mg", 0.007, -0.002, 12.843], ["Ir", 3.047, 3.037, 14.604], ["Ir", 1.822, 0.603, 14.921], ["Ir", 4.273, 5.469, 14.922], ["Ir", 0.614, 4.261, 14.921], ["Ir", 5.48, 1.811, 14.921], ["Ir", 4.858, 3.652, 16.749], ["Ir", 1.236, 2.42, 16.749], ["Ir", 3.663, 1.225, 16.749], ["Ir", 2.431, 4.847, 16.749], ["Ir", 0.008, -0.004, 16.767], ["Ir", 0.616, 4.243, 18.683], ["Ir", 4.255, 5.467, 18.683], ["Ir", 5.478, 1.828, 18.683], ["Ir", 3.047, 3.035, 18.686], ["Ir", 1.839, 0.604, 18.683], ["Ir", 4.871, 3.649, 20.606], ["Ir", 2.433, 4.859, 20.606], ["Ir", 1.223, 2.421, 20.606], ["Ir", 3.661, 1.212, 20.606], ["Ir", 0.007, 6.075, 20.617], ["Ir", 0.615, 4.251, 22.533], ["Ir", 5.478, 1.819, 22.533], ["Ir", 4.263, 5.467, 22.533], ["Ir", 3.047, 3.035, 22.534], ["Ir", 1.831, 0.604, 22.533], ["Ir", 2.441, 4.859, 24.45], ["Ir", 1.223, 2.429, 24.45], ["Ir", 0.007, -0.005, 24.453], ["Ir", 4.87, 3.641, 24.45], ["Ir", 3.653, 1.212, 24.45]], "upper_crystal": {"fills_the_heights_above_A": 25.412, "vectors_A": [[-2.4318, 1.2159, 0.0], [-1.2159, -2.4318, 0.0], [1.8238, 0.6079, 1.9225]], "atoms_A": [["Ir", 4.871, 3.643, 20.605]]}}, "run_times": ["r²SCAN relaxation between two leads, in our DFT code (100 atoms): 26 s on one H200.", "r²SCAN relaxation of a bicrystal and its third vector, in our DFT code, 2 runs (140 atoms): 187 to 241 s each on 32 vCPUs (AMD EPYC, Intel Xeon).", "r²SCAN relaxation between two leads, in our DFT code, 2 runs (100 to 200 atoms): 275 to 860 s each on 32 vCPUs (AMD EPYC).", "r²SCAN transmission in our DFT code, in which at least one calculation stopped for want of memory: 776 s on 32 vCPUs (AMD EPYC).", "r²SCAN transmission in our DFT code, 2 runs (140 to 280 atoms): 175 to 499 s each on one H100.", "PBEsol transmission in our DFT code, 3 runs (140 to 280 atoms): 2,121 to 11,611 s each on 32 vCPUs (AMD EPYC, Intel Xeon).", "LAK transmission in our DFT code, in which at least one calculation stopped for want of memory: 405 s on 32 vCPUs (AMD EPYC).", "LAK transmission in our DFT code, 2 runs (140 to 280 atoms): 201 to 653 s each on one H100.", "PBEsol+SOC transmission in our DFT code, 3 runs (140 to 280 atoms): 733 to 2,927 s each on one H100.", "r²SCAN relaxation of a bicrystal and its third vector, in our DFT code, 2 runs (70 atoms): 140 to 577 s each on 16 vCPUs (Intel Xeon, Intel Xeon 6975P-C).", "r²SCAN transmission in our DFT code (140 atoms): 1,964 s on 32 vCPUs (AMD EPYC).", "LAK transmission in our DFT code (140 atoms): 2,234 s on 32 vCPUs (AMD EPYC)."]}